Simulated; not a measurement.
{"formula": "Ba6PdAg", "space_group": "P-31c", "property": "Bader charges", "method": {"name": "r²SCAN, with Bader's analysis of the density", "program": "our DFT code", "known_error": "In our tests on over 100 crystals, our DFT code's and VASP's mean charges of an element differed by 0.01 e in the median, and by about 0.3 e at most, in perchlorates, where our DFT code's match a calculation with all the electrons."}, "notes": ["A Bader charge is not an oxidation state: in a salt it's usually smaller, and in an alloy it also counts how the atoms share the space.", "Our own script averages the atoms' charges, and gives any maximum of the density on a bond between two like atoms of a non-metal or metalloid to those atoms.", "The remaining notes are on the crystal's structure and ground state.", "r²SCAN can give a metal moments that are too large, or that the real one lacks, and can choose the wrong order."], "caution": "Some of these results are doubtful; see the notes after them.", "values": {"mean_charges_e": null}, "structure": {"cell": {"a": 8.02, "c": 15.393}, "sites": [["Ba", "12i", 0.0002, 0.3228, 0.6209], ["Pd", "2b", 0, 0, 0], ["Ag", "2c", "1/3", "2/3", 0.25]], "relaxed_in": "r²SCAN", "starting_structure": "a calculated one from the Alexandria database"}, "ground_state": {"method": "r²SCAN", "program": "our DFT code", "energy_above_hull_meV_per_atom": 14, "magnetic_order": "ferromagnetic", "kind_of_order_is_decided_in_this_method": false}, "notes_on_the_results": {"notes": ["A run for this analysis departs from the ground state's: a moment differs by 0.36 μB. So one of the two isn't converged, or they are in different states. For that reason its figures, which follow, don't count as the crystal's values.", "Bader charges, in e, as each element's mean: Ba +0.61, Pd −1.98 and Ag −1.71.", "The atoms' regions have mean volumes, in Å³, of: Ba 53.5, Pd 51.0 and Ag 56.6.", "The remaining notes are on the crystal's structure and ground state.", "The magnetic order is undecided, since no order with opposed spins was tried."]}, "run_times": {"this_property": ["Our DFT code, r²SCAN single point with Bader charges, 2 runs (16 atoms, 144 k-points, spin-polarised): 2.1 to 2.3 min each on 16 vCPUs (AMD EPYC)."]}}